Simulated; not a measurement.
{"formula": "LuTaO4", "space_group": "I4_1/a", "property": "Bader charges", "method": {"name": "r²SCAN, with Bader's analysis of the density", "program": "our DFT code", "known_error": "In our tests on over 100 crystals, our DFT code's and VASP's mean charges of an element differed by 0.01 e in the median, and by about 0.3 e at most, in perchlorates, where our DFT code's match a calculation with all the electrons."}, "notes": ["A Bader charge is not an oxidation state: in a salt it's usually smaller, and in an alloy it also counts how the atoms share the space.", "Our own script averages the atoms' charges, and gives any maximum of the density on a bond between two like atoms of a non-metal or metalloid to those atoms.", "The values leave out spin–orbit coupling.", "The remaining notes are on the crystal's structure and ground state.", "In a wide-gap oxide of Ti, V, Nb, Ta, Mo or W, the gap in r²SCAN is typically 0 to 15% below the measured edge of absorption, by our tests."], "values": {"mean_charges_e": {"Lu": 2.28, "Ta": 2.94, "O": -1.31}, "mean_basin_volumes_Å3": {"Lu": 11.3, "Ta": 9.7, "O": 12.5}}, "structure": {"origin_choice": 2, "cell": {"a": 5.134, "c": 10.794}, "sites": [["Lu", "4a", 0, 0.25, 0.125], ["Ta", "4b", 0, 0.25, 0.625], ["O", "16f", 0.1848, 0.0007, 0.2834]], "relaxed_in": "r²SCAN", "starting_structure": "a guess, made by putting other elements into another crystal's structure, and relaxing or resizing it with learned potentials"}, "ground_state": {"method": "r²SCAN", "program": "our DFT code", "energy_above_hull_meV_per_atom": 14, "magnetic_order": "none"}, "notes_on_the_results": {"notes": ["The remaining notes are on the crystal's structure and ground state.", "The crystal lies 14 meV per atom above another structure of this formula, one from the Materials Project in space group P2/c."]}, "run_times": {"this_property": ["Our DFT code, r²SCAN single point with Bader charges (12 atoms, 256 k-points): 13 s on 4 vCPUs (AMD EPYC)."]}}